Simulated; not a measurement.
{"formula": "La2SnO5", "space_group": "Pnma", "property": "surface energy and band edges", "of": {"face": "(1 0 0)", "termination": "2 O, with LaSnO at 0.22 Å beneath it as cut"}, "method": {"name": "r²SCAN on a slab, with HSE06 for the band edges that are marked so", "program": "dft", "known_error": "In our tests on ten faces, ionisation energies were on average 0.4 eV off in HSE06 and 0.8 in r²SCAN, and up to 1.1 and 1.7 too low (MgO), and seven faces' affinities 0.3 and 0.4 eV off on average, and up to 0.9 and 1.2; the surface energy is untested."}, "notes": ["The band edges are the crystal's own, and leave out the face's states in the gap.", "The cut breaks 9.4 La–O (2.31 to 2.98 Å) and 6.2 Sn–O (2.05 to 2.34 Å) bonds per nm², for the two new faces together.", "The slab is bare and stoichiometric. A learned potential (PET-OMat) chose its cut and starting positions, from which r²SCAN relaxed it, with its middle held. A reconstruction may have been missed.", "The values leave out spin–orbit coupling.", "The remaining notes are on the crystal's structure and ground state.", "The gap in r²SCAN is typically 20 to 30% too narrow, by our tests."], "caution": "Some of these results are doubtful; see the notes after them.", "structure": {"cell": {"a": 7.729, "b": 3.896, "c": 16.436}, "sites": [["La", "4c", 0.1204, 0.25, 0.0824], ["La", "4c", 0.1321, 0.25, 0.7445], ["Sn", "4c", 0.1185, 0.25, 0.4286], ["O", "4c", 0.2828, 0.25, 0.3295], ["O", "4c", 0.3448, 0.25, 0.4959], ["O", "4c", 0.3914, 0.25, 0.6719], ["O", "4c", 0.4137, 0.25, 0.9662], ["O", "4c", 0.4122, 0.25, 0.15]], "relaxed_in": "r²SCAN", "starting_structure": "a calculated one from the Alexandria database", "slab": {"atoms": 96, "thickness_A": 23.2, "surface_cell": {"a": 3.9, "b": 16.44, "gamma": 90.0}}}, "values": {"surface_energy_J_per_m2": 1.14, "ionisation_energy_eV": 5.26, "electron_affinity_eV": 1.78, "ionisation_energy_hse06_eV": 5.91, "electron_affinity_hse06_eV": 1.48, "gap_at_face_eV": 0.48, "filled_surface_states_above_valence_top_eV": 0.41, "empty_surface_states_below_conduction_bottom_eV": 2.6, "tensile_surface_stress_averaged_over_directions_N_per_m": 0.6, "outer_atoms_move_out_from_slab_middle_A": {"O": {"least": -0.2, "greatest": 0.15}}}, "ground_state": {"method": "r²SCAN", "program": "dft", "energy_above_hull_meV_per_atom": 54, "magnetic_order": "none"}, "notes_on_the_results": {"notes": ["Another cut of this face, which the learned potential puts about as low or lower, wasn't calculated to the end or failed a check."]}, "run_times": {"this_property": ["The learned potential PET-OMat, first guess at the structure, which DFT may not use (32 atoms): 10 s on 4 vCPUs (AMD EPYC).", "The learned potential PET-OMat, screening and relaxations of candidate slabs, 4 runs: from 98 s (at most 128 atoms, 1 face) to 14 min (at most 128 atoms, 15 faces) on 16 vCPUs (AMD EPYC), summing to 24 min.", "r²SCAN relaxation in a fixed cell, 2 runs (64 atoms, 5 k-points, cell with vacuum): 2.9 min (7 steps) and 15 min (16 steps) on 4 vCPUs.", "r²SCAN relaxation in a fixed cell, 8 runs (cell with vacuum): from 26 s (32 atoms, 15 k-points, 7 steps) to 1.9 min (96 atoms, 12 k-points, 8 steps) on 16 vCPUs, summing to 8.3 min.", "r²SCAN single point, 4 runs: from 17 s (32 atoms, 8 k-points, cell with vacuum) to 3.8 min (64 atoms, 12 k-points, cell with vacuum) on 4 vCPUs (Intel Xeon), summing to 5.2 min.", "r²SCAN single point, 11 runs: from 6 s (32 atoms, 18 k-points, cell with vacuum) to 1.9 min (96 atoms, 12 k-points, cell with vacuum) on 16 vCPUs, summing to 6.8 min.", "r²SCAN single point (64 atoms, 12 k-points, cell with vacuum): 4 s on one H100 GPU.", "r²SCAN single point (32 atoms, 48 k-points): 40 s on 4 vCPUs (Intel Xeon 6975P-C).", "r²SCAN single point with band energies, 5 runs (cell with vacuum): from 59 s (96 atoms, 12 k-points, bands at 15 k-points) to 2.7 min (96 atoms, 16 k-points, bands at 21 k-points) on 16 vCPUs, summing to 9.9 min.", "r²SCAN single point with band energies (32 atoms, 18 k-points, bands at 1 k-point): 13 s on 4 vCPUs (Intel Xeon).", "HSE06 single point with band energies (32 atoms, 18 k-points, bands at 2 k-points): 36 s on 16 vCPUs (AMD EPYC).", "HSE06 single point, 3 runs (cell with vacuum): from 21 s (32 atoms, 8 k-points) to 80 s (64 atoms, 4 k-points) on 16 vCPUs (AMD EPYC), summing to 2.6 min.", "Together these used 16 vCPU-hours and 4 s of an H100.", "These runs were for 5 cuts of its faces together."]}}